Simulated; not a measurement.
{"formula": "Ca5(AsO4)3F", "space_group": "P-1", "property": "band gap", "method": {"name": "HSE06, without phonons or spin–orbit coupling, but for the values that name the coupling", "program": "dft"}, "notes": ["Coordinates of k are in the reciprocal axes of the conventional cell."], "structure": {"cell": {"a": 6.98, "b": 9.558, "c": 9.653, "alpha": 60.55, "beta": 88.09, "gamma": 89}, "sites": [["Ca", "2i", 0.0022, 0.311, 0.3455], ["Ca", "2i", 0.2328, 0.749, 0.2477], ["Ca", "2i", 0.2442, 0.0077, 0.7556], ["Ca", "2i", 0.2665, 0.228, 1.006], ["Ca", "2i", 0.4958, 0.3563, 0.3006], ["As", "2i", 0.2258, 0.6283, 0.9735], ["As", "2i", 0.2631, 0.3891, 0.6303], ["As", "2i", 0.2632, 0.9737, 0.3959], ["O", "2i", 0.0509, 0.7679, 0.8981], ["O", "2i", 0.0515, 0.903, 0.3746], ["O", "2i", 0.0981, 0.2774, 0.7727], ["O", "2i", 0.2188, 0.5186, 0.879], ["O", "2i", 0.2161, 0.5191, 0.1737], ["O", "2i", 0.2116, 0.5877, 0.5324], ["O", "2i", 0.2575, 0.1745, 0.3125], ["O", "2i", 0.2789, 0.3125, 0.5065], ["O", "2i", 0.2956, 0.8757, 0.595], ["O", "2i", 0.4271, 0.9248, 0.2954], ["O", "2i", 0.4364, 0.7278, 0.9141], ["O", "2i", 0.4625, 0.3695, 0.7343], ["F", "2i", 0.2556, 0.9821, 0.0063]], "relaxed_in": "r²SCAN", "starting_structure": "a measured one from the Crystallography Open Database"}, "values": {"band_gap_eV": 6.23, "gap_type": "indirect, but nearly direct", "valence_top_at": "zone-boundary point k = (0.5, 0.5, 0.5)", "conduction_bottom_at": "Γ", "least_direct_gap_eV": 6.25, "least_direct_gap_at": "Γ", "band_gap_with_spin_orbit_eV": 6.23}, "ground_state": {"method": "r²SCAN", "program": "dft", "energy_above_hull_meV_per_atom": 0, "band_gap_eV": 5.06, "magnetic_order": "none"}, "notes_on_the_results": {"notes": ["Spin–orbit coupling doesn't change the gap in r²SCAN on this structure, and so is taken not to change HSE06's."], "on_the_method": {"known_error": "In our tests on 19 crystals other than halides to which it gave over 6 eV, HSE06 missed the measured gap, mostly an edge of absorption, by 0.65 eV on average, and was usually too narrow."}}, "run_times": {"this_property": ["HSE06 single point with band energies (42 atoms, 12 k-points, bands at 6 k-points): 66 s on 16 vCPUs (AMD EPYC).", "r²SCAN+SOC single point with band energies (42 atoms, 24 k-points, with a search for the band edges over many further k-points): 56 s on 16 vCPUs (AMD EPYC).", "Together these used 33 vCPU-minutes.", "Of these, the runs added for a study of the band edges with spin–orbit coupling (methods run: r²SCAN+SOC) used 15 vCPU-minutes.", "A calculation may also rest on runs that weren't added for it."]}}